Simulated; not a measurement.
{"formula": "Lu3IrO7", "space_group": "P2_1/m", "property": "altermagnetism and spin splitting", "method": {"name": "r²SCAN", "program": "dft", "known_error": "Its classing of a given order agreed with a second analysis for all 137 antiferromagnets in our tests, so it is as sure as the calculated order and structure."}, "notes": ["The values leave out spin–orbit coupling.", "The remaining notes are on the crystal's structure and ground state.", "The ground state's band edges weren't searched for again with spin–orbit coupling, so its gap with that may be too wide. The ground state's two gaps alone don't show whether spin–orbit coupling has inverted the bands.", "The magnetic orders were compared without spin–orbit coupling, which is strong on Ir, and can change which is lowest.", "r²SCAN can choose the wrong magnetic order, or give one to a crystal that really has none."], "caution": "The crystal's structure or ground state is in some doubt; see the notes after the results.", "values": {"is_altermagnet": false, "largest_spin_moment_within_a_sphere_μB": 0.8, "best_other_order_less_best_altermagnet_meV_per_magnetic_atom": -2.7}, "structure": {"cell": {"a": 6.183, "b": 7.213, "c": 6.373, "beta": 109.15}, "sites": [["Lu", "2a", 0, 0, 0], ["Lu", "2e", 0.0655, 0.25, 0.5127], ["Lu", "2e", 0.5134, 0.25, 0.0568], ["Ir", "2d", 0.5, 0, 0.5], ["O", "2e", 0.146, 0.25, 0.872], ["O", "2e", 0.4047, 0.25, 0.3895], ["O", "2e", 0.8931, 0.25, 0.16], ["O", "4f", 0.1861, 0.539, 0.4603], ["O", "4f", 0.4164, 0.5346, 0.1698]], "relaxed_in": "r²SCAN", "starting_structure": "a guess, made by putting other elements into another crystal's structure, and relaxing or resizing it with learned potentials"}, "ground_state": {"method": "r²SCAN", "program": "dft", "energy_above_hull_meV_per_atom": 33, "magnetic_order": "antiferromagnetic"}, "notes_on_the_results": {"notes": ["In the calculated order, spins are opposed in all of the Ir–Ir pairs at 3.61 Å. The real crystal's pattern can be another.", "It isn't an altermagnet, since a translation takes one spin's atoms to the other's, which makes the two spins' bands the same at every k-point. Of the orders that were searched, the best altermagnet lies 2.7 meV per Ir higher.", "The remaining notes are on the crystal's structure and ground state.", "The crystal's relaxation began in space group Cmcm with 22 atoms in the primitive cell, and didn't keep that symmetry.", "Against the structure on which the magnetic orders were first compared, the lowest one's relaxation strains the crystal by up to 1.9% and shifts atoms by up to 0.16 Å.", "Without a U, the gap in r²SCAN of a compound with moments on an open d shell can be several times too narrow.", "By the formula's charges, its Ir has four 5d electrons, and in an octahedron spin–orbit coupling usually leaves such an ion with no moment (J = 0). So the real crystal may well have no moments on Ir, and no order of them. In our tests K₂OsBr₆ and Ba₂YIrO₆ kept their moments even with the coupling, though both are really non-magnetic (Warzanowski et al., doi:10.1103/PhysRevB.108.125120, 2023; and Hammerath et al., arXiv:1707.06027, 2017)."]}}